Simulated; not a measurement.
{"formula": "SrCo2Sn8", "space_group": "Cccm", "property": "surface energy and work function", "of": {"face": "(0 0 1)", "terminations": ["Sn, with 2 Sn at 0.09 Å beneath it as cut", "Sr2Sn2, with Sn at 1.47 Å beneath it as cut"]}, "method": {"name": "r²SCAN on a slab", "program": "dft", "known_error": "In our r²SCAN tests, work functions were 0.2 eV too low on average and up to 0.7 (37 faces of 16 crystals), and five elements' mean surface energies within 21% of measurement; compounds' are untested."}, "notes": ["The slab has no spin, so any moment that Co would take up at the face is left out.", "The surface stress is rough: in our test on one face of a metal, it went from 0.8 to 1.9 N/m with the mesh and the thickness.", "The cut breaks 15.6 Sr–Sn (3.46 to 3.94 Å), 9.1 Sn–Sn (2.94 to 3.15 Å) and 2.6 Co–Sn (2.57 Å) bonds per nm², for the two new faces together.", "The slab's two sides differ, so its energy and stress are their means, and any pair of numbers is in the order of the terminations.", "The slab is bare and stoichiometric. A learned potential (PET-OMat) chose its cut and starting positions, from which r²SCAN relaxed it, with its middle held. A reconstruction may have been missed, and no other thickness was tried.", "The values leave out spin–orbit coupling.", "The remaining notes are on the crystal's structure and ground state.", "r²SCAN puts the magnetic metals Cr, Fe and Co too low in energy beside many of their compounds, so one that has been made can seem unstable, most of all where that element is among its competing phases. r²SCAN puts grey tin, the reference for Sn, about 0.1 eV per atom too far below white tin, the metal (against the real difference in Mehl et al., arXiv:2010.07168). So a metal's formation energy can be about 0.1 eV too high for each Sn atom, as our fit to measured intermetallics also finds, with a wide scatter. That changes its energy above the hull only where elemental Sn is a competing phase."], "values": {"mean_surface_energy_J_per_m2": 0.69, "work_function_eV": [4.29, 3.26], "mean_tensile_surface_stress_averaged_over_directions_N_per_m": 1.0, "outer_atoms_move_out_from_slab_middle_A": [{"Sn": -0.26}, {"Sr": -0.34, "Sn": 0.14}]}, "structure": {"cell": {"a": 10.148, "b": 15.12, "c": 13.883}, "sites": [["Sr", "8l", 0.0514, 0.1639, 0], ["Co", "16m", 0.0768, 0.3549, 0.3293], ["Sn", "4a", 0, 0, 0.25], ["Sn", "4b", 0, 0.5, 0.25], ["Sn", "8h", 0, 0.208, 0.25], ["Sn", "8k", 0.25, 0.25, 0.3942], ["Sn", "8l", 0.0126, 0.5958, 0], ["Sn", "16m", 0.1893, 0.3495, 0.1617], ["Sn", "16m", 0.2302, 0.0429, 0.3874]], "relaxed_in": "r²SCAN", "starting_structure": "a calculated one from the Materials Cloud three-dimensional crystals database, as copied in the data set Massive Atomic Diversity", "slab": {"atoms": 44, "thickness_A": 13.9, "surface_cell": {"a": 9.11, "b": 9.11, "gamma": 112.3}}}, "ground_state": {"method": "r²SCAN", "program": "dft", "energy_above_hull_meV_per_atom": 51, "magnetic_order": "none"}, "notes_on_the_results": {"notes": ["Another cut of this face gives 0.64 J/m²."]}, "run_times": {"this_property": ["The learned potential PET-OMat, first guess at the structure, which DFT may not use (44 atoms): 10 s on 4 vCPUs (AMD EPYC).", "The learned potential PET-OMat, screening and relaxations of candidate slabs, 4 runs: from 2.4 min (at most 112 atoms, 1 face) to 7.0 min (at most 141 atoms, 6 faces) on 16 vCPUs (AMD EPYC), summing to 19 min.", "r²SCAN relaxation in a fixed cell, 7 runs (cell with vacuum): from 2.1 min (44 atoms, 16 k-points, 6 steps) to 9.3 min (88 atoms, 12 k-points, 6 steps) on 16 vCPUs (Intel Xeon), summing to 36 min.", "r²SCAN single point, 10 runs: from 83 s (44 atoms, 180 k-points) to 11 min (88 atoms, 24 k-points, cell with vacuum) on 16 vCPUs (Intel Xeon), summing to 48 min.", "Together these used 27 vCPU-hours.", "These runs were for 7 cuts of its faces together."]}}